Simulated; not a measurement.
{"formula": "Y4Sb3", "space_group": "I-43d", "property": "electric field gradients and quadrupole couplings", "method": {"name": "r²SCAN+rVV10", "program": "dft", "known_error": "In our tests on 74 crystals, none a known magnet or with a U, 83 quadrupole couplings lay typically 10% from the measured ones, but small ones can be far off, and in four salts with nearly degenerate d orbitals Fe's Mössbauer splittings were mostly 1.6 to 3 times too large."}, "notes": ["The gradients are for atoms at rest. Vzz is the tensor's principal value of largest size. A coupling is the size of eQVzz/h, for the isotope's tabulated quadrupole moment Q (Stone, IAEA, INDC(NDS)-0833, 2021).", "Spin–orbit coupling is left out, which can move the gradients at and beside Sb. In our tests it moved some heavy elements' by next to nothing, and Bi's in Bi₂Se₃ by over half.", "The gradients are those of the magnetic state, whose order, uneven filling of the orbitals or slight distortion can give a site a gradient or an asymmetry that the structure's symmetry forbids. Where it makes a site's atoms differ, the largest is given. An NQR line leaves out the hyperfine field of that order, which would split it."], "caution": "Some of these results are doubtful; see the notes after them.", "values": {"sites": {"Y": {"Vzz_1e21_V_per_m2": 0.06, "asymmetry": 0.0}, "Sb": {"Vzz_1e21_V_per_m2": 7.8, "asymmetry": 0.0, "Vzz_axis": "along ⟨100⟩", "isotope": "121Sb", "quadrupole_coupling_size_MHz": 102, "highest_NQR_line_MHz": 30.7}}}, "structure": {"cell": {"a": 9.19}, "sites": [["Y", "16c", 0.0724, 0.0724, 0.0724], ["Sb", "12a", 0.375, 0, 0.25]], "relaxed_in": "r²SCAN+rVV10", "starting_structure": "a calculated one from the Materials Project"}, "ground_state": {"method": "r²SCAN+rVV10", "program": "dft", "energy_above_hull_meV_per_atom": 34, "magnetic_order": "ferromagnetic"}, "notes_on_the_results": {"notes": ["Among the atoms of Sb, Vzz lies along 3 different directions.", "By Löwdin's projections, Sb's p orbital along the axis of Vzz holds 1.28 electrons, and the two across it 1.32 each on average. These counts move charge from anions to cations, so they compare only between sites with like neighbours, and to about 0.03 electron. In our tests an imbalance of under 0.2 electron followed the gradient poorly.", "At Y, a coarser mesh of k-points may change the gradient by up to a quarter, or by 0.04 × 10²¹ V/m² where it is small.", "The remaining notes are on the crystal's structure and ground state.", "DFT often gives a metal weak moments that the real one lacks, so this one's may not be real."]}, "run_times": {"this_property": ["r²SCAN+rVV10 single point with electric field gradients, 2 runs (14 atoms, spin-polarised): 47 s (7×7×7 k-mesh) and 95 s (8×8×8 k-mesh) on 16 vCPUs.", "r²SCAN+rVV10 single point (14 atoms, 7×7×7 k-mesh, spin-polarised): 72 s on 16 vCPUs (AMD EPYC).", "Together these used 57 vCPU-minutes."]}}